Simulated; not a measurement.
{"formula": "ZnSn2F6", "space_group": "P2_1/c", "property": "Mössbauer parameters", "of": {"nucleus": "119Sn"}, "method": {"name": "r²SCAN", "program": "dft", "known_error": "In our tests its isomer shifts missed 27 measured ones by 0.12 mm/s on average, and its splittings were typically a quarter off, and too large for tin(II)."}, "notes": ["The parameters are for atoms at rest. Velocities are for the γ ray of 23.87 keV. The splitting has the sign of eQVzz, for the excited level's tabulated quadrupole moment Q of −132 mb (Stone, IAEA, INDC(NDS)-0833, 2021).", "The isomer shift is against CaSnO₃ or SnO₂, from the density at the nucleus by a straight line that is fitted to the measured shifts of 27 sites. How well it ranks similar crystals hasn't been tested.", "Spin–orbit coupling is left out, which can move the gradients at and beside Sn. In our tests it moved some heavy elements' by next to nothing, and Bi's in Bi₂Se₃ by over half.", "The remaining notes are on the crystal's structure and ground state.", "The gap of a halide in r²SCAN is typically 25 to 35% too narrow, by our tests."], "structure": {"cell": {"a": 5.561, "b": 7.785, "c": 9.165, "beta": 124.12}, "sites": [["Zn", "2a", 0, 0, 0], ["Sn", "4e", 0.2749, 0.1281, 0.7435], ["F", "4e", 0.1853, 0.11, 0.2384], ["F", "4e", 0.2889, 0.6965, 0.6062], ["F", "4e", 0.2969, 0.1322, 0.9807]], "relaxed_in": "r²SCAN", "starting_structure": "a calculated one from the Alexandria database"}, "values": {"sites": {"Sn": {"isomer_shift_mm_per_s": 3.43, "quadrupole_splitting_mm_per_s": 1.92, "Vzz_1e21_V_per_m2": -23.1, "asymmetry": 0.13, "Vzz_axis": "at 50° to its shortest bond (to F)"}}}, "ground_state": {"method": "r²SCAN", "program": "dft", "energy_above_hull_meV_per_atom": 19, "magnetic_order": "none"}, "notes_on_the_results": {"notes": ["By Löwdin's projections, Sn's valence shell holds 1.80 s and 1.06 p electrons, of which the p orbital along the axis of Vzz holds 0.50 electrons, and the two across it 0.28 each on average. These counts move charge from anions to cations, so they compare only between sites with like neighbours, and to about 0.03 electron. In our tests such counts followed large changes of a gradient, but not always those of about 10%. In a few test crystals an s electron was worth about +3.6 mm/s of shift, and a p electron −0.4."]}, "run_times": {"this_property": ["r²SCAN single point with electric field gradients (18 atoms, 120 k-points): 15 s on 16 vCPUs (AMD EPYC).", "r²SCAN single point (18 atoms, 120 k-points): 13 s on 16 vCPUs (AMD EPYC).", "Together these used 7.5 vCPU-minutes."]}}